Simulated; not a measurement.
{"formula": "Sr2CaRhO6", "space_group": "Fm-3m", "property": "relaxed structure and formation energy", "method": {"name": "r²SCAN", "program": "dft", "known_error": "On oxides and halides in our tests, it missed measured formation enthalpies by 0.07 eV per atom and volumes by 1% on average. Its competing phases and elements may have used any of our builds. Put on one zero, their energies agreed within 0.13 meV per atom in nine of ten, but about one magnetic run in fifty ended in another state."}, "notes": ["A learned potential took the relaxation's first steps, and DFT finished it. No distortion of lower symmetry was looked for, except any that an order of spins or orbitals brings, so the crystal may be unstable against one.", "The hull is built from a list of measured and predicted phases of these elements, in the same method. Most of those were relaxed by a learned potential and then loosely by DFT, which in a few left the potential's cell as it was.", "In our tests the cohesive energies of 22 transition metals missed by 0.4 eV per atom on average, and a compound carries its elements' errors in proportion.", "The formation energy is relative to fcc Sr (ferromagnetic in r²SCAN, unlike the real metal; the moments lower that metal by about 8 meV per Sr atom), fcc Ca, fcc Rh and O₂ molecules.", "Its gap is called direct or indirect in the zone of the magnetic cell, which is twice as large as the crystal's primitive cell and folds its bands.", "The calculation leaves out spin–orbit coupling, which is strong on Rh, and can change or remove the moments, and with them the order and any gap.", "r²SCAN can choose the wrong magnetic order, or give one to a crystal that really has none."], "caution": "Some of these results are doubtful; see the notes after them.", "values": {"formation_energy_eV_per_atom": -2.189, "energy_above_hull_meV_per_atom": 48, "cohesive_energy_eV_per_atom": 5.01, "band_gap_eV": 0.15, "gap_is_direct": true, "least_direct_gap_eV": 0.15, "density_g_per_cm3": 4.99, "volume_Å3_per_atom": 13.78, "magnetic_order": "antiferromagnetic", "kind_of_order_is_decided_in_this_method": true, "net_moment_μB_per_formula_unit": 0.0, "dimensions_of_bonding": 3, "is_polar": false, "nearest_neighbours_Å": {"Rh–O": 1.9, "Ca–O": 2.2, "Sr–O": 2.9}, "neighbours": {"Sr": "12 O at 2.90 Å [SrO₁₂ cuboctahedron]", "Ca": "6 O at 2.20 Å [CaO₆ octahedron]", "Rh": "6 O at 1.90 Å [RhO₆ octahedron]", "O": "1 Rh at 1.90 Å, 1 Ca at 2.20 Å and 4 Sr at 2.90 Å"}, "shortest_distances_of_other_pairs_Å": {"Sr–Ca": 3.55, "Sr–Rh": 3.55}, "lowest_mixture_of_other_formulas": [{"formula": "Ca5Rh3O12", "space_group": "P-62m", "share_of_atoms": 0.333, "formation_energy_eV_per_atom": -2.113, "structure_is_from": "our own calculations"}, {"formula": "SrO2", "space_group": "C2/c", "share_of_atoms": 0.25, "formation_energy_eV_per_atom": -2.097, "structure_is_from": "OQMD"}, {"formula": "Sr2RhO4", "space_group": "I4_1/acd", "share_of_atoms": 0.233, "formation_energy_eV_per_atom": -2.217, "structure_is_from": "the Materials Project"}, {"formula": "Sr3CaRhO6", "space_group": "R-3c", "share_of_atoms": 0.183, "formation_energy_eV_per_atom": -2.586, "structure_is_by_analogy": true}], "energy_above_that_mixture_meV_per_atom": 31}, "structure": {"cell": {"a": 8.198}, "sites": [["Sr", "8c", 0.25, 0.25, 0.25], ["Ca", "4a", 0, 0, 0], ["Rh", "4b", 0.5, 0.5, 0.5], ["O", "24e", 0.268, 0, 0]], "relaxed_in": "r²SCAN", "before_relaxation": {"source": "a calculated one from the Alexandria database", "space_group": "Fm-3m", "cell": {"a": 8.304}, "sites": [["Sr", "8c", 0.25, 0.25, 0.25], ["Ca", "4a", 0, 0, 0], ["Rh", "4b", 0.5, 0.5, 0.5], ["O", "24e", 0.2667, 0, 0]]}}, "notes_on_the_results": {"notes": ["Through its 12 O, Sr shares faces with 6 Sr, 4 Ca and 4 Rh, and corners with 12 Sr. Through its 6 O, Ca shares faces with 8 Sr, and corners with 6 Rh. Through its 6 O, Rh shares faces with 8 Sr, and corners with 6 Ca.", "The crystal lies 48 meV per atom above another structure of this formula, one from Alexandria in space group P2_1/c. That structure has a formation energy of −2.237 eV per atom and 13.6 Å³ per atom, and is listed with 20 atoms in its primitive cell. On its own mesh of k-points, that structure's gap is 0.5 eV in r²SCAN (a full calculation may find another magnetic order, and a gap that differs by about 1 eV).", "The SrO₂ in the mixture lies 9 meV per atom below a measured form, which is in space group I4/mmm (COD 1010114).", "Without a U, the gap in r²SCAN of a compound with moments on an open d shell can be several times too narrow."]}, "run_times": {"relaxation_and_ground_state": ["The learned potential PET-MAD, first guess at the structure, which DFT may not use (10 atoms): 18 s on 4 vCPUs (AMD EPYC).", "r²SCAN single point, 7 runs: from 7 s (10 atoms, 6×6×6 k-mesh, light settings) to 26 s (20 atoms, 108 k-points, spin-polarised, light settings) on 4 vCPUs (Intel Xeon), summing to 2.0 min.", "r²SCAN single point (20 atoms, 150 k-points, spin-polarised): 13 s on 16 vCPUs (Intel Xeon).", "r²SCAN relaxation (10 atoms, 7×7×7 k-mesh, spin-polarised, 5 steps): 6 s on 16 vCPUs (AMD EPYC).", "r²SCAN single point with band energies, 2 runs (20 atoms, 150 k-points, spin-polarised): 12 s (bands at 6 k-points) and 13 s (bands at 67 k-points) on 16 vCPUs.", "Together these used 21 vCPU-minutes."]}}